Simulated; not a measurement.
{"formula": "Sc2GeS4", "space_group": "Pnma", "property": "surface energy and band edges", "of": {"face": "(1 0 1)", "terminations": ["Sc, with S at 0.39 Å and S at 1.04 Å beneath it as cut", "S, with ScS at 1.01 Å beneath it as cut"]}, "method": {"name": "r²SCAN on a slab", "program": "dft"}, "notes": ["The cut breaks 7.5 Sc–S (2.56 to 2.75 Å) and 4.5 Ge–S (2.37 to 2.63 Å) bonds per nm², for the two new faces together.", "The slab's two sides differ, so its energy and stress are their means, and any pair of numbers is in the order of the terminations.", "The slab is bare and stoichiometric. A learned potential (PET-OMat) chose its cut.", "The remaining notes are on the crystal's structure and ground state.", "The gap in r²SCAN is typically 20 to 30% too narrow, by our tests."], "caution": "Some of these results are doubtful; see the notes after them.", "structure": {"cell": {"a": 11.869, "b": 3.719, "c": 13.451}, "sites": [["Sc", "4c", 0.0797, 0.25, 0.1195], ["Sc", "4c", 0.0823, 0.25, 0.5863], ["Ge", "4c", 0.3055, 0.25, 0.329], ["S", "4c", 0.0827, 0.25, 0.9255], ["S", "4c", 0.2884, 0.25, 0.6644], ["S", "4c", 0.3784, 0.25, 0.9667], ["S", "4c", 0.4631, 0.25, 0.2204]], "relaxed_in": "r²SCAN", "starting_structure": "a calculated one from the Alexandria database", "slab": {"atoms": 84, "thickness_A": 26.7, "surface_cell": {"a": 3.72, "b": 17.94, "gamma": 90.0}}}, "values": {"mean_surface_energy_J_per_m2": null, "ionisation_energy_eV": null, "electron_affinity_eV": null}, "ground_state": {"method": "r²SCAN", "program": "dft", "energy_above_hull_meV_per_atom": 78, "magnetic_order": "none"}, "notes_on_the_results": {"notes": ["As cut, the slab has an electric field inside, from a polar cut or from charge that passes between its sides, and it wasn't relaxed. Another termination of this face needn't have one. Such a field tilts a slab's levels, and makes its energy depend on its thickness. So its figures are unreliable, and none is given as a value."], "on_the_method": {"known_error": "None applies, since it gives no value."}}, "run_times": {"this_property": ["The learned potential PET-OMat, first guess at the structure, which DFT may not use (28 atoms): 17 s on 4 vCPUs (Intel Xeon).", "The learned potential PET-OMat, screening and relaxations of candidate slabs, 5 runs: from 85 s (at most 128 atoms, 1 face) to 9.2 min (at most 128 atoms, 12 faces) on 16 vCPUs, summing to 20 min.", "r²SCAN relaxation in a fixed cell, 8 runs (cell with vacuum): from 20 s (28 atoms, 10 k-points, 6 steps) to 82 s (84 atoms, 6 k-points, 8 steps) on 16 vCPUs (Intel Xeon), summing to 6.1 min.", "r²SCAN single point, 9 runs (28 atoms): from 22 s (4 k-points, cell with vacuum) to 50 s (12 k-points, cell with vacuum) on 4 vCPUs (Intel Xeon), summing to 5.5 min.", "r²SCAN single point, 12 runs: from 16 s (56 atoms, 5 k-points, cell with vacuum) to 7.6 min (84 atoms, 60 k-points, cell with vacuum) on 16 vCPUs (Intel Xeon), summing to 24 min.", "r²SCAN single point with band energies, 4 runs (cell with vacuum): from 67 s (56 atoms, 12 k-points, bands at 21 k-points) to 3.6 min (84 atoms, 16 k-points, bands at 15 k-points) on 16 vCPUs (Intel Xeon), summing to 8.2 min.", "r²SCAN single point with band energies, 2 runs (28 atoms, bands at 1 k-point): 16 s (12 k-points) and 28 s (24 k-points) on 4 vCPUs (Intel Xeon).", "HSE06 single point with band energies (28 atoms, 24 k-points, bands at 1 k-point): 39 s on 32 vCPUs (Intel Xeon).", "HSE06 single point, 4 runs (cell with vacuum): from 51 s (28 atoms, 4 k-points) to 2.9 min (56 atoms, 5 k-points) on 16 vCPUs (Intel Xeon), summing to 6.7 min.", "Together these used 18 vCPU-hours.", "These runs were for 6 cuts of its faces together."]}}